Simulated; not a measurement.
{"fragment": "CCHCHC", "formula": "C4H2", "covered_by": "O*, 4 in the cell, or 3.9 a nm²", "face": "Ir(111)", "about": "Part of a network of reactions for the thermal atomic layer deposition of Ir on itself. The slab was cut from the crystal at rev-vdW-DF2's lattice (a = 3.859 Å), and is 11.1 Å thick, with its lowest 67% of atoms held. In rev-vdW-DF2's tests of this slab with Cl, CO and an adatom, a finer k-mesh than the energies' moved an energy of adsorption by up to 0.02 eV (1.0%), a wider cell (where the site was the same) by 0.05 eV (2.3%), and more held layers by 0.06 eV (2.9%), where the percentages are of those energies' mean size.", "method": "Plane-wave PAW DFT in our DFT code. rev-vdW-DF2 made the structures and vibrations, from starts that learned potentials proposed, and r²SCAN+rVV10, optB88-vdW and RPBE are single points on those structures. optB88-vdW is close kin to rev-vdW-DF2, so their agreement shows little. RPBE has no dispersion, so it binds large fragments too weakly, to the slab and to each other. A star marks what is adsorbed. Energies are electronic, with no zero-point energy unless they say so. PET-MAD ran with D3 dispersion. The slab is Ir96, with its lowest 64 atoms held, in a cell of 1.03 nm² by 27.5 Å, with a dipole correction. Its k-mesh is 2×2 shifted for structures and 3×3 shifted for energies, which are extrapolated from a Gaussian smearing of 0.2 eV. Each energy had a search for lower electronic states. rev-vdW-DF2's also tested for a magnet, and the other methods have spin only where it found one. In a bond or a structure the slab's atoms are marked (s) and the layer's (l), and z is from the slab's highest atom under the layer alone. Atoms count as bonded within 1.22 times the sum of their covalent radii plus 0.1 Å, and hollows of different stacking aren't told apart. Wavenumbers are with the slab held still, so by the reduced mass the stretch of a bond to one of its atoms is too low, by up to about half where that atom is much the lighter. The layer is held still too, so the stretch of a heavy atom's bond to one of its light atoms can be several times too low. The layer's copies are spectators, and whatever the equation names is added to them. Every structure has that same count, which stay whole on the slab but are arranged anew, and its energy is taken against the layer alone, as its own search arranged it, which needn't be the lowest way. What is added can squeeze the spectators into the rest of a small cell, which can cost more than on a wide face at this coverage. Only a metal atom that is added, bare or in a complex, may bond to spectators, and not if one of its ligands is their like. Any other bond to one counts as another species, and so as another step. Whether such a layer would form, or last at a process's temperature, isn't tested here.", "the_layer_alone_in_rev-vdW-DF2": {"copies_by_their_bonds": {"O to 3 Ir": 4}}, "known_errors": ["Against 9 binding energies of H, O and small molecules on Ru, Rh and Ir, derived from measurements, the mean absolute error was 0.33 eV (29% of the mean size) in rev-vdW-DF2, 0.49 (43%) in r²SCAN+rVV10, 0.33 (29%) in optB88-vdW and 0.29 (25%) in RPBE. In rev-vdW-DF2, all of them were too strong. RPBE's error is mostly that of NH₃ and two alkanes, which it binds too weakly or not at all. In rev-vdW-DF2, 7 differences between them of over 0.2 eV (0.61 on average) were 25% off, and 100% had the right sign. So rev-vdW-DF2 missed our pass mark (0.2 eV and 25%, with differences under 50% off and 85% right in sign). Trends between faces are barely tested. No measured case had a halogen, a precursor or a large ligand, or was on Mo or a compound.", "That check is of clean faces. Among spectators only two values were checked, water's binding among O on Ru and CO's barrier to burning among O on Rh (with 0.44 of a layer, against the measured 0.5), and the mean absolute error was 0.18 eV (20% of the mean size) in rev-vdW-DF2, 0.33 (37%) in r²SCAN+rVV10, 0.18 (21%) in optB88-vdW and 0.27 (30%) in RPBE. These are too few for a pass.", "A lower arrangement may exist. A fragment that is no step's reactant has seldom had such a start.", "Of 161 random states and tops on covered faces, a search twice as long from another seed found one lower by over 0.1 eV for 29 (18%), by 1.12 eV at most, and only a higher one for 25. It found one for 1 of the 2 that had none.", "In 14 random cases with no spin in the narrower cells, VASP's r²SCAN+rVV10 gave the saddles' heights over their two ends within 0.008 eV of this program's on average (1.0% of their mean size), and 0.04 eV at worst."], "search": "The learned potential PET-MAD relaxed 72 starts, and then 32 changes to the lowest. Some were set aside, as it bonded to a spectator (6 starts); it broke up (3 starts); a spectator rose out of contact with the slab (2 starts). Another learned potential relaxed the lowest again. DFT relaxed 5 of the proposed structures.", "reaction": "4 CH4(g) → CCHCHC* + 7 H2(g)", "its_energy_eV": {"covered": {"rev-vdW-DF2": 4.22, "r²SCAN+rVV10": 4.51, "optB88-vdW": 4.44, "RPBE": 5.72, "range": "1.50 eV, 32% of their mean size (0.29 eV without RPBE)", "signs": "agree"}, "clean": {"rev-vdW-DF2": 3.77, "r²SCAN+rVV10": 4.08, "optB88-vdW": 3.99, "RPBE": 5.19}}, "rise_from_the_clean_face_eV": {"rev-vdW-DF2": 0.46, "r²SCAN+rVV10": 0.43, "optB88-vdW": 0.45, "RPBE": 0.53, "range": "0.10 eV, 21% of their mean size (0.03 eV without RPBE)", "signs": "agree"}, "in_rev-vdW-DF2": {"bonded": "C to 3 Ir (×2); C to 1 Ir (×2)", "bonded_on_the_clean_face": "C to 3 Ir (×2); C to 1 Ir (×2)", "bonds_to_the_slab_Å": {"C1–Ir(s)": [2.0, 2.02, 2.09], "C2–Ir(s)": [2.3], "C4–Ir(s)": [2.31], "C6–Ir(s)": [2.0, 2.02, 2.1]}, "own_bonds_Å": {"C1–C2": 1.43, "C2–H3": 1.09, "C2–C4": 1.48, "C4–H5": 1.09, "C4–C6": 1.43}, "bader_charge_e": -0.64, "bader_charges_e": {"C1": -0.37, "C2": -0.04, "H3": 0.09, "C4": -0.04, "H5": 0.09, "C6": -0.37}, "work_function_eV": {"the_layer_alone": 6.01, "with_it": 5.38}, "wavenumbers_cm-1": "231 270 388 401 487 519 528 585 757 785 845 949 1114 1158 1246 1326 3069 3081", "to_the_nearest_spectators_Å": ["C1–O(l) 4.19", "C6–O(l) 4.20", "C1–O(l) 4.23"], "structure_Å": "C1 0.00 0.00 1.24; C2 -0.58 -0.99 2.10; H3 -1.31 -0.76 2.89; C4 0.16 -2.27 2.11; H5 -0.01 -3.02 2.89; C6 1.31 -2.27 1.25; Ir(s) 1.41 -0.70 -0.02; Ir(s) -0.05 1.60 0.04; Ir(s) -1.48 -0.79 0.00; Ir(s) -0.12 -3.15 -0.01; Ir(s) 2.66 -3.11 0.04; O(l) 2.76 3.15 1.30; O(l) 5.42 -1.45 1.30; O(l) -2.79 3.18 1.31"}, "run_times": ["a search for a fragment's layers with the learned potential PET-MAD (114 atoms): 1,346 s on 16 vCPUs (AMD EPYC).", "anneals by molecular dynamics, and relaxations with a learned potential, and not DFT (100 atoms): 142 s on one shared H100.", "relaxations with a learned potential, and not DFT, 2 runs (100 to 106 atoms): 1 to 2 s each on one shared H100.", "rev-vdW-DF2 relaxation of a slab in our DFT code, 10 runs (100 to 106 atoms): 65 to 209 s each on 16 vCPUs (AMD EPYC, Intel Xeon).", "rev-vdW-DF2 single point on a slab in our DFT code, with a search for lower electronic states, 3 runs (100 to 106 atoms): 51 to 1,108 s each on 16 vCPUs (AMD EPYC, Intel Xeon).", "a search for a fragment's poses with the learned potential PET-MAD (102 atoms): 221 s on 16 vCPUs (AMD EPYC).", "a search for a fragment's poses among spectators with the learned potential PET-MAD (106 atoms): 374 s on 16 vCPUs (AMD EPYC).", "r²SCAN+rVV10 single point on a slab in our DFT code, with a search for lower electronic states, 2 runs (100 to 106 atoms): 220 to 506 s each on 16 vCPUs (AMD EPYC, Intel Xeon).", "optB88-vdW single point on a slab in our DFT code, with a search for lower electronic states, 2 runs (100 to 106 atoms): 72 to 103 s each on 16 vCPUs (AMD EPYC, Intel Xeon).", "RPBE single point on a slab in our DFT code, with a search for lower electronic states, 2 runs (100 to 106 atoms): 43 to 84 s each on 16 vCPUs (AMD EPYC, Intel Xeon).", "rev-vdW-DF2 force constants of an adsorbate by finite differences in our DFT code (106 atoms): 1,338 s on 16 vCPUs (Intel Xeon)."]}